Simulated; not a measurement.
{"formula": "Ni7Au2", "space_group": "P-31m", "property": "Mössbauer parameters", "of": {"nucleus": "197Au"}, "method": {"name": "r²SCAN", "program": "dft", "known_error": "Those of linear gold(I) were 11 to 38% too small, and those of square-planar gold(III) up to 1.9 mm/s off, most of all where the measured one is near zero. These runs use the DFT code's usual PAW data, as the ground state did."}, "notes": ["The hyperfine field rests on the calculated magnetic order, leaves out its orbital and dipolar parts, which can be as large, and isn't given as a value. It has hardly been tested at this nucleus, and may be several times off.", "Spin–orbit coupling is left out, which can move the gradients at and beside Au. In our tests it moved some heavy elements' by next to nothing, and Bi's in Bi₂Se₃ by over half.", "The gradients are those of the magnetic state, whose order, uneven filling of the orbitals or slight distortion can give a site a gradient or an asymmetry that the structure's symmetry forbids.", "The line was fitted to shifts from −1.47 to +2.45 mm/s, so one outside that range may be further off.", "The remaining notes are on the crystal's structure and ground state.", "r²SCAN can give a metal moments that are too large, or that the real one lacks, and can choose the wrong order."], "structure": {"cell": {"a": 4.533, "c": 6.23}, "sites": [["Ni", "1a", 0, 0, 0], ["Ni", "6k", 0.326, 0, 0.3492], ["Au", "2c", "1/3", "2/3", 0]], "relaxed_in": "r²SCAN", "starting_structure": "a guess, made by putting other elements into a known structure and scaling its cell"}, "values": {"sites": {"Au": {"isomer_shift_mm_per_s": null, "quadrupole_splitting_mm_per_s": 0.86, "Vzz_1e21_V_per_m2": 8.12, "asymmetry": 0, "Vzz_axis": "along c", "contact_hyperfine_field_T": null}}}, "ground_state": {"method": "r²SCAN", "program": "dft", "energy_above_hull_meV_per_atom": 148, "magnetic_order": "ferromagnetic"}, "notes_on_the_results": {"notes": ["The parameters are for atoms at rest. Velocities are for the γ ray of 77.3 keV. The splitting has the sign of eQVzz, for the ground level's tabulated quadrupole moment Q of +547 mb (Stone, IAEA, INDC(NDS)-0833, 2021).", "At Au the isomer shift comes out as +2.67 mm/s.", "At Au the calculation gives a contact hyperfine field of −40.2 T, counted as positive along the crystal's net spin moment.", "By Löwdin's projections in the DFT code, Au's d orbitals hold 9.67 electrons, and dxy + dx²−y² − (dxz + dyz)/2 − dz² is −0.01, with z along the axis of Vzz. These counts move charge from anions to cations, so they compare only between sites with like neighbours, and to about 0.03 electron. A positive imbalance makes Vzz more positive, but uneven p orbitals, which aren't counted, often outweigh it.", "The isomer shift is against a source in Pt, from the density at the nucleus by a straight line that is fitted to the measured shifts of 12 sites. It misses those by nearly a fifth of their range, so the shift isn't given as a value."]}, "run_times": {"this_property": ["r²SCAN single point with electric field gradients (9 atoms, 4,212 k-points, spin-polarised): 93 s on 16 vCPUs (Intel Xeon).", "r²SCAN single point with electric field gradients on a coarser k-mesh as a check (9 atoms, 1,960 k-points, spin-polarised): 85 s on 16 vCPUs (Intel Xeon).", "r²SCAN single point (9 atoms, 968 k-points, spin-polarised): 58 s on 16 vCPUs (AMD EPYC).", "Together these used 63 vCPU-minutes."]}}